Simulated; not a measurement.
{"formula": "ZnSn2O5", "space_group": "Cmcm", "property": "Seebeck coefficient against doping and temperature", "of": {"carriers": "electrons"}, "method": {"name": "Boltzmann equation at a constant relaxation time, on HSE06's bands with spin–orbit coupling, as our own script fitted them to its levels and r²SCAN's", "program": "The DFT code and BoltzTraP2 26.3.1", "known_error": "In our only tests with gaps over 1 eV in r²SCAN, on three oxides and TiCoSb, whose gaps reach 2.2 eV, it fell short of all 14 measured coefficients, typically by a third. Our checks add no k-points between the lines that a note describes, so a value can occasionally be off by several times what they show, above all where many bands cross near an edge, as in a supercell."}, "notes": ["Each mass is that of one parabolic band with as many electrons and the same conductivity or Seebeck coefficient.", "The values without an axis are for grains of all orientations side by side.", "While one sign of carrier conducts, the coefficient depends on how the relaxation time changes with energy, and not on its length. The second set of values has scattering in proportion to the density of states, which in doped crystals missed measurements by more, nearly always falling short, and sometimes had the wrong sign.", "The highest power factor is sought among the dopings of 10¹⁷ to 10²¹ per cm³ that give the coefficient the carriers' own sign, and leave the Fermi level within 0.5 eV of the gap.", "Doping only moves the Fermi level in the static crystal's bands, which is crude at 10²¹ per cm³. Phonon drag and polarons are left out, and whether the crystal can be so doped or so heated isn't calculated.", "The remaining notes are on the crystal's structure and ground state.", "The gap of an oxide of Zn, Cd, In or tetravalent Sn in r²SCAN is often half the real one."], "structure": {"cell": {"a": 3.937, "b": 10.326, "c": 10.28}, "sites": [["Zn", "4c", 0, 0.1823, 0.25], ["Sn", "8f", 0, 0.1368, 0.567], ["O", "4c", 0, 0.7752, 0.25], ["O", "8f", 0, 0.0513, 0.1135], ["O", "8f", 0, 0.3076, 0.06]], "relaxed_in": "r²SCAN", "starting_structure": "a calculated one from the Alexandria database"}, "values": {"net_doping_per_cm3": [1e+18, 1e+19, 1e+20, 1e+21], "seebeck_coefficient_microvolt_per_K": {"300 K": [-322, -143, -38, null], "600 K": [-412, -221, -74, null], "900 K": [-466, -271, -106, null]}, "seebeck_coefficient_with_scattering_by_density_of_states_microvolt_per_K": {"300 K": [-278, null, -21, null], "600 K": [-364, -176, -44, null], "900 K": [-415, -223, -68, null]}, "seebeck_coefficient_by_axis_microvolt_per_K": {"a": {"300 K": [null, -143, -38, null], "600 K": [-412, -221, -75, null], "900 K": [-466, -272, -107, null]}, "b": {"300 K": [-322, -142, -38, null], "600 K": [-412, -220, -74, null], "900 K": [-465, -271, -105, null]}, "c": {"300 K": [-322, null, -38, null], "600 K": [-412, -221, -74, null], "900 K": [-466, -271, -106, null]}}, "conductivity_over_relaxation_time_1e18_per_ohm_m_s": {"300 K": [0.11, 1.0, 9.5, null], "600 K": [0.1, 1.0, 9.3, null], "900 K": [0.099, 0.98, 9.2, null]}, "conductivity_over_relaxation_time_by_axis_1e18_per_ohm_m_s": {"a": {"300 K": [null, 1.0, 9.4, null], "600 K": [0.1, 1.0, 9.3, null], "900 K": [0.098, 0.97, 9.2, null]}, "b": {"300 K": [0.1, 1.0, 9.1, null], "600 K": [0.099, 0.98, 9.0, null], "900 K": [0.095, 0.95, 8.8, null]}, "c": {"300 K": [0.11, null, 9.9, null], "600 K": [0.11, 1.1, 9.8, null], "900 K": [0.1, 1.0, 9.6, null]}}, "fermi_level_above_the_conduction_band_bottom_eV": {"300 K": [-0.03, 0.05, 0.28, null], "600 K": [-0.12, 0.02, 0.27, null], "900 K": [-0.22, -0.03, 0.26, null]}, "conductivity_mass_in_electron_masses": {"300 K": [0.27, 0.27, 0.3, null], "600 K": [0.28, 0.28, 0.3, null], "900 K": [0.28, 0.29, 0.31, null]}, "seebeck_mass_in_electron_masses": {"300 K": [0.26, 0.26, 0.27, null], "600 K": [0.27, 0.27, 0.28, null], "900 K": [0.27, 0.27, 0.28, null]}, "highest_power_factor_over_relaxation_time_1e10_W_per_m_K2_s": {"300 K": 2.1, "600 K": 5.9, "900 K": 11}, "doping_at_that_power_factor_per_cm3": {"300 K": 1e+19, "600 K": 3e+19, "900 K": 6e+19}, "seebeck_coefficient_at_that_power_factor_microvolt_per_K": {"300 K": -132, "600 K": -132, "900 K": -134}, "gap_of_these_bands_eV": 2.74}, "ground_state": {"method": "r²SCAN", "program": "dft", "energy_above_hull_meV_per_atom": 85, "magnetic_order": "none"}, "notes_on_the_results": {"notes": ["The bands are r²SCAN's, corrected by a fit to HSE06's own levels at 41 k-points. Near the edges the fit misses a point that is left out of it by about 2 meV, on average.", "The bands have a gap of 2.74 eV, against a gap of 1.63 eV in r²SCAN with spin–orbit coupling.", "Within 0.3 eV of their bottom, the conduction bands have minima at Γ (one valley).", "The sums count the calculated bands' states within 1.2 eV of the band edges, with BoltzTraP2's limit on the Fermi function's argument (fd._FD_XMAX) set to 60. For the second set, our script finds the mean squared velocity at each energy in bins of 0.005 meV, on up to eight randomly shifted k-meshes.", "BoltzTraP2 interpolated the bands from 1,145 k-points that symmetry leaves distinct, and misses further points near the edges by about 1 meV. The crystal's lattice planes lie up to 10.3 Å apart, so each k-point near a band edge was put on a line of 12 across the zone, at right angles to those planes. As a check, the sums were repeated with lines of half as many, and with a Fourier series that is smoother from one line to the next, each time with other random shifts. That changes the given tables of Seebeck coefficients and conductivities by 5% or less, with a coefficient's size taken as at least 86 μV/K and at most 500. Any that it changes by over 5%, or doesn't give, is null, as is an axis's coefficient wherever its conductivity is. So is any mass or power factor that rests on one, or itself changes by over 10%, or whose best doping isn't settled.", "A Seebeck coefficient is also null where the Fermi level would lie over 0.5 eV beyond the gap, which wasn't calculated."]}, "run_times": {"this_property": ["r²SCAN+SOC single point with band energies, 7 runs (16 atoms, 48 k-points): from 12 s (bands at 11 k-points) to 32 s (bands at 107 k-points) on 16 vCPUs (AMD EPYC), summing to 3.0 min.", "Gaussian-process model of a hybrid's correction to the bands, 3 runs: 2 s each on 4 vCPUs (AMD EPYC), summing to 6 s.", "HSE06+SOC single point with band energies, 2 runs (16 atoms, 24 k-points, light settings): 88 s (bands at 18 k-points) and 90 s (bands at 12 k-points) on 16 vCPUs (AMD EPYC).", "r²SCAN+SOC single point with band energies, 7 runs (16 atoms, 48 k-points): from 36 s to 1.7 min (both of those: bands at 98 k-points) on 16 vCPUs (Intel Xeon), summing to 6.7 min.", "BoltzTraP2, band interpolation and Boltzmann transport, 3 runs (16 atoms, 10 bands): from 14 s (1,145 irreducible k-points) to 19 s (1,018 irreducible k-points) on 4 vCPUs (AMD EPYC), summing to 50 s.", "BoltzTraP2, band interpolation and search for valleys (16 atoms, 10 bands, 466 irreducible k-points): 4 s on 4 vCPUs (AMD EPYC).", "Together these used 3.4 vCPU-hours."]}}